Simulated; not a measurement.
{"formula": "MnNiPdAl", "space_group": "F-43m", "property": "orbital make-up of the electronic states", "method": {"name": "r²SCAN, with Löwdin's projections of the states", "program": "our DFT code", "known_error": "In our tests on 61 crystals, our DFT code and VASP agreed within 0.05 eV on a centre and 1 point on a share nine times in ten, but another choice of orbitals often changes a share by 10 to 60% of itself, and typically moves a centre by 0.1 eV, or by 0.3 for an early metal's d and 0.7 for a metal's p."}, "notes": ["Our DFT code projects the states on free atoms' orbitals, made orthogonal by Löwdin's method, and our own script averages over energy, so counts and shares are approximate.", "A shell's centre is the mean energy of the middle 80% of its filled states, over all its element's atoms, and its marks are the means around their 10% and 90% points. Its count includes its share of the bonds, so a formally empty shell has one too.", "Energies are from the Fermi level, and states are counted down to −12 eV, or −17 for Al 3p. A shell may have gaps between its marks, so its centre is a mean and needn't be a level. Weight in a distant band can pull a mark far out, and the centre too.", "Densities of states are of both spins, and are converged to about 5%, except beside narrow peaks and in dips. Those at the Fermi level are averaged over about 0.1 eV, so beside a steep edge they take in its tail.", "The rest of the states lies in shells that aren't named, such as most elements' outer s, or in no orbital, as between the atoms. Most metals' empty p shells aren't projected on, so their neighbours' counts and shares take in part of that weight.", "The remaining notes are on the crystal's structure and ground state.", "r²SCAN can give a metal moments that are too large, or that the real one lacks, and can choose the wrong order."], "values": {"filled_shells": {"Mn 3d": {"electrons_per_atom": 5.5, "centre_eV": -3.11, "lower_mark_eV": -5.1, "upper_mark_eV": -1.4}, "Ni 3d": {"electrons_per_atom": 8.9, "centre_eV": -2.09, "lower_mark_eV": -3.7, "upper_mark_eV": -1.1}, "Pd 4d": {"electrons_per_atom": 9.3, "centre_eV": -4.16, "lower_mark_eV": -5.7, "upper_mark_eV": -2.0}, "Al 3p": {"electrons_per_atom": 2.6, "centre_eV": -3.78, "lower_mark_eV": -6.6, "upper_mark_eV": -0.8}}, "states_at_the_fermi_level_per_eV_per_atom": 0.54, "mean_states_per_eV_per_atom_in_ranges_from_the_fermi_level": {"−1.5 to 0 eV": 0.47, "−0.3 to 0 eV": 0.65, "0 to 0.3 eV": 0.47, "0 to 1.5 eV": 0.43}, "shares_at_the_fermi_level_percent": {"Ni 3d": 37, "Al 3p": 20, "Pd 4d": 14, "Mn 3d": 13, "the rest": 16}, "states_at_the_fermi_level_per_eV_per_atom_of_its_element": {"Mn 3d": 0.28, "Ni 3d": 0.81, "Pd 4d": 0.3, "Al 3p": 0.44}}, "structure": {"cell": {"a": 5.977}, "sites": [["Mn", "4a", 0, 0, 0], ["Ni", "4c", 0.25, 0.25, 0.25], ["Pd", "4d", 0.75, 0.75, 0.75], ["Al", "4b", 0.5, 0.5, 0.5]], "relaxed_in": "r²SCAN", "starting_structure": "a calculated one from the Open Quantum Materials Database"}, "ground_state": {"method": "r²SCAN", "program": "our DFT code", "energy_above_hull_meV_per_atom": 62, "magnetic_order": "ferromagnetic"}, "notes_on_the_results": {"notes": ["Within 1.5 eV of the Fermi level the density of states, per eV and atom and averaged over about 0.1 eV, is highest (1.55) at the lower end of that range. Within 1.5 eV of the Fermi level it is lowest (0.28) at −0.65 eV."]}, "run_times": {"this_property": ["Our DFT code, r²SCAN single point with density of states (4 atoms, 10×10×10 k-mesh, 19×19×19 k-mesh for the density of states, spin-polarised): 46 s on 4 vCPUs (AMD EPYC)."]}}